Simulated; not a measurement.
{"formula": "Gd3ONSe2", "space_group": "C2/m", "property": "vacancy", "of": {"defect": "O vacancy", "charge": 0}, "method": {"name": "r²SCAN supercell, relaxed in a fixed cell", "program": "dft", "known_error": "In 25 pure metals the vacancy's energy was 0.3 eV from the measured one on average and up to 1.1 eV off, and O's in twelve oxides 0.8 eV and up to 1.9; no alloy or metallic compound was checked, and of magnetic compounds only two oxides, whose O vacancies were 0.3 and 0.9 eV too high."}, "notes": ["It is in an antiferromagnetic supercell of 140 atoms that repeats every 12.6 Å.", "In the compound the chemical potential of O is at most its element's, and wherever it is lower, the vacancy costs less by as much.", "This functional tends to spread electrons that may really be localised, with a distortion and a deep level, and no starting structure was made to localise a single one.", "Only the neutral defect was calculated, though in a crystal with a gap a charged one may cost less.", "The remaining notes are on the crystal's structure and ground state.", "The gap in r²SCAN is typically 20 to 30% too narrow, by our tests.", "r²SCAN can choose the wrong magnetic order, or give one to a crystal that really has none."], "caution": "The crystal's structure or ground state is in some doubt; see the notes after the results.", "structure": {"cell": {"a": 15.625, "b": 3.953, "c": 9.8, "beta": 97.49}, "sites": [["Gd", "4i", 0.0448, 0, 0.2611], ["Gd", "4i", 0.1963, 0, 0.6745], ["Gd", "4i", 0.3912, 0, 0.054], ["O", "4i", 0.4647, 0, 0.8608], ["N", "4i", 0.0972, 0, 0.8115], ["Se", "4i", 0.2124, 0, 0.1504], ["Se", "4i", 0.3714, 0, 0.5267]], "relaxed_in": "r²SCAN", "starting_structure": "a calculated one from the Materials Project"}, "values": {"formation_energy_with_its_atom_put_in_its_element_eV": 6.53, "the_same_with_no_atom_moved_eV": 6.69, "element_as": "O₂ molecules", "change_of_net_moment_muB": null}, "ground_state": {"method": "r²SCAN", "program": "dft", "energy_above_hull_meV_per_atom": 1, "magnetic_order": "antiferromagnetic", "kind_of_order_is_decided_in_this_method": false}, "notes_on_the_results": {"notes": ["Relaxing moves the nearest atoms: 4 Gd by 0.08 to 0.23 Å outwards.", "It has a net moment of 0.79 μB. This cell's electrons don't divide between the spins in whole numbers, as a lone defect's would, so its moment is unsure. The crystal's gap in r²SCAN is 2.23 eV, and the vacancy leaves 1.0 electrons in it, about 1.4 eV above the valence band, and 1.0 electrons in the conduction band or near it. Electrons or holes crowd the band of so small a cell, and an estimate of that, 0.03 eV, has been taken off the energy. Even so, the vacancy's energy can lie 0.5 eV from a lone one's.", "A learned potential (PET-OMat) gave DFT its first guess, and found no other low minimum by pushing the atoms around this vacancy.", "The remaining notes are on the crystal's structure and ground state.", "The magnetic order is undecided, since the lowest states are too close to rank with confidence."]}, "run_times": {"this_property": ["The learned potential PET-OMat, relaxations of a supercell with a vacancy (139 atoms, 1 defect position): 98 s on 16 vCPUs (AMD EPYC).", "r²SCAN relaxation in a fixed cell, 2 runs (3 k-points, spin-polarised, 5 steps): 3.0 min (140 atoms) and 5.0 min (139 atoms) on 16 vCPUs (AMD EPYC).", "r²SCAN single point, 5 runs (spin-polarised): from 10 s (28 atoms, 15 k-points) to 9.8 min (139 atoms, 9 k-points) on 16 vCPUs (AMD EPYC), summing to 15 min.", "Together these used 6.6 vCPU-hours.", "Its runs, timed or not, include those on the perfect crystal, but not any shared ones behind its element's energy."]}}